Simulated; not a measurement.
{"formula": "Zr4TaRu5", "space_group": "P4/mmm", "property": "relaxed structure and formation energy", "method": {"name": "r²SCAN", "program": "dft", "known_error": "On alloys and other crystals with few anions or none in our tests, it missed measured formation enthalpies by 0.05 eV per atom and volumes by 1.5% on average. Its competing phases and elements may have used any of our builds. Put on one zero, their energies agreed within 0.13 meV per atom in nine of ten, but about one magnetic run in fifty ended in another state."}, "notes": ["A learned potential took the relaxation's first steps, and DFT finished it. No distortion of lower symmetry was looked for, except any that an order of spins or orbitals brings, so the crystal may be unstable against one.", "The values with spin–orbit coupling rest on a further run, with no atom moved. All the others leave it out.", "The hull is built from a list of measured and predicted phases of these elements, in the same method. Most of those were relaxed by a learned potential and then loosely by DFT, which in a few left the potential's cell as it was.", "In our tests the cohesive energies of 22 transition metals missed by 0.4 eV per atom on average, and a compound carries its elements' errors in proportion.", "The states at the Fermi level are averaged over about 0.1 eV.", "A label such as Zr1 counts that element's sites, in the structure's order.", "The formation energy is relative to ω-Zr (lower in r²SCAN than its usual form), bcc Ta and hcp Ru.", "Our list of phases has no other structure of this formula, so none was compared."], "values": {"formation_energy_eV_per_atom": -0.643, "energy_above_hull_meV_per_atom": 19, "cohesive_energy_eV_per_atom": 6.86, "band_gap_eV": 0.0, "states_at_fermi_level_per_eV_per_atom": 0.45, "unenhanced_sommerfeld_coefficient_mJ_per_K2_per_mol_of_atoms": 1.05, "density_g_per_cm3": 10.29, "volume_Å3_per_atom": 16.97, "magnetic_order": "none", "formation_energy_with_spin_orbit_eV_per_atom": -0.645, "band_gap_with_spin_orbit_eV": 0.0, "states_at_fermi_level_with_spin_orbit_per_eV_per_atom": 0.44, "dimensions_of_bonding": 3, "is_polar": false, "nearest_neighbours_Å": {"Ta–Ru": 2.74, "Zr–Ru": 2.8}, "neighbours": {"Zr1": "8 Ru (4 at 2.80 and 4 at 2.85 Å), 1 Ta at 3.21 Å and 5 Zr (4 at 3.24 and 1 at 3.26 Å)", "Zr2": "8 Ru (4 at 2.81 and 4 at 2.82 Å) and 6 Zr (4 at 3.24 and 2 at 3.26 Å)", "Ta": "8 Ru at 2.74 Å, 2 Zr at 3.21 Å and 4 Ta at 3.24 Å", "Ru1": "8 Zr at 2.81 Å and 6 Ru (4 at 3.24 and 2 at 3.28 Å)", "Ru2": "4 Ta at 2.74 Å, 4 Zr at 2.85 Å and 6 Ru (1 at 3.03, 4 at 3.24 and 1 at 3.31 Å)", "Ru3": "8 Zr (4 at 2.80 and 4 at 2.82 Å) and 6 Ru (4 at 3.24, 1 at 3.28 and 1 at 3.31 Å)"}, "lowest_mixture_of_other_formulas": [{"formula": "ZrRu", "space_group": "Pm-3m", "share_of_atoms": 0.8, "formation_energy_eV_per_atom": -0.72, "structure_is_from": "the Materials Project"}, {"formula": "TaRu", "space_group": "P2/m", "share_of_atoms": 0.2, "formation_energy_eV_per_atom": -0.429, "structure_is_from": "our own calculations"}], "energy_above_that_mixture_meV_per_atom": 19}, "structure": {"cell": {"a": 3.236, "c": 16.208}, "sites": [["Zr", "2g", 0, 0, 0.1983], ["Zr", "2g", 0, 0, 0.3993], ["Ta", "1a", 0, 0, 0], ["Ru", "1d", 0.5, 0.5, 0.5], ["Ru", "2h", 0.5, 0.5, 0.0935], ["Ru", "2h", 0.5, 0.5, 0.2975]], "relaxed_in": "r²SCAN", "before_relaxation": {"source": "a calculated one from the Alexandria database", "space_group": "P4/mmm", "cell": {"a": 3.256, "c": 16.26}, "sites": [["Zr", "2g", 0, 0, 0.1974], ["Zr", "2g", 0, 0, 0.3989], ["Ta", "1a", 0, 0, 0], ["Ru", "1d", 0.5, 0.5, 0.5], ["Ru", "2h", 0.5, 0.5, 0.0934], ["Ru", "2h", 0.5, 0.5, 0.2975]]}}, "notes_on_the_results": {"notes": ["The relaxed crystal is itself among the listed phases, one from Alexandria.", "No lower state came from starting with parallel or opposed spins."]}, "run_times": {"relaxation_and_ground_state": ["The learned potential PET-MAD, first guess at the structure, which DFT may not use (10 atoms): 17 s on 4 vCPUs (AMD EPYC).", "r²SCAN single point, 7 runs (10 atoms): from 10 s (256 k-points, light settings) to 38 s (256 k-points, spin-polarised, light settings) on 4 vCPUs (AMD EPYC), summing to 2.4 min.", "r²SCAN single point, 4 runs (20 atoms, 128 k-points, spin-polarised, light settings): 12 to 19 s each on 16 vCPUs (AMD EPYC), summing to 55 s.", "r²SCAN relaxation, 2 runs (10 atoms): 9 s (256 k-points, 6 steps) and 10 s (484 k-points, 5 steps) on 16 vCPUs (AMD EPYC).", "r²SCAN single point with band energies (10 atoms, 288 k-points, bands at 141 k-points): 9 s on 16 vCPUs (AMD EPYC).", "r²SCAN single point with density of states (10 atoms, 100 k-points, 800-point k-mesh for the density of states): 18 s on 4 vCPUs (AMD EPYC).", "r²SCAN+SOC single point with density of states (10 atoms, 100 k-points, 800-point k-mesh for the density of states): 21 s on 16 vCPUs (AMD EPYC).", "Together these used 40 vCPU-minutes."]}}